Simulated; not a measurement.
{"formula": "CdIn4As4S", "space_group": "R3m", "property": "point defect", "of": {"defect": "Gd on Cd's site"}, "method": {"name": "r²SCAN+rVV10 supercell at one k-point, searched from several starting structures in PBEsol, corrected for its size, and set against HSE06's band edges, with the 4f electrons of Gd held in the core, as many as Gd³⁺ has, but put in the valence for a final correction to the energy", "program": "VASP 6.6.1, with our DFT code for the band edges and the permittivity, and pydefect 0.10.1 for the correction", "known_error": "This sort of defect wasn't checked systematically, but donors' levels deeper than 0.1 eV were 0.4 eV from measured ones on average, and anion vacancies' 0.6 eV; any level at which the 4f shell of Gd gains or loses an electron is missing, and so is any charge that needs one; formation energies were 0.5 eV off for Schottky and Frenkel pairs, nearly all in halides, and a like calculation of neutral oxygen vacancies was 0.8 eV off. The correction for Gd's 4f electrons hasn't been checked against measurement."}, "notes": ["Charges from +1 to −1 were calculated, in a supercell of 70 atoms whose images lie 11.3 Å apart. There, at one mean-value k-point, away from Γ, VASP relaxed eleven defect structures with PBEsol, and then, with r²SCAN+rVV10, the best at each charge that the defect held. A relaxation stops, often at its first step in the second functional, once it is predicted to gain under 4 meV more in the first or 8 meV in the second, and that gain is counted. One that runs out of steps may have up to 50 meV left. The size correction (after Kumagai and Oba) uses a static permittivity of 12.6 to 12.9 by axis, from our DFT code's perturbation theory with r²SCAN. That functional gives this crystal a direct gap of only 0.19 eV, so the permittivity is a rough one, from a coarse k-mesh that avoids the points of high symmetry."], "caution": "Some of these results are doubtful; see the notes after them.", "values": {"host_band_gap_eV": 0.47, "stable_charges": [1, 0], "transition_levels": [{"charges": "+1/0", "above_valence_band_eV": 0.47, "below_conduction_band_eV": 0.0, "kind": "shallow donor"}], "formation_energy_with_fermi_level_at_valence_band_top_eV": {"+1": 0.88, "0": 1.35}, "formation_energy_with_fermi_level_in_mid_gap_eV": 1.12, "growth_for_these_energies": {"favours_the_defect": "most", "chemical_potentials_from_elements_at_0_K_eV": {"Gd": -3.62, "Cd": 0.0}, "in_equilibrium_with": ["the phases into which the crystal would decompose, in its place", "elemental Cd", "solid CdS from the Materials Project", "solid Gd₂S₃ from the Materials Project"]}}, "structure": {"cell": {"a": 4.275, "c": 52.262}, "sites": [["Cd", "3a", 0, 0, 0], ["In", "3a", 0, 0, 0.1996], ["In", "3a", 0, 0, 0.3983], ["In", "3a", 0, 0, 0.6003], ["In", "3a", 0, 0, 0.7988], ["As", "3a", 0, 0, 0.1489], ["As", "3a", 0, 0, 0.5496], ["As", "3a", 0, 0, 0.7481], ["As", "3a", 0, 0, 0.9504], ["S", "3a", 0, 0, 0.3504]], "relaxed_in": "r²SCAN+rVV10", "starting_structure": "a calculated one from the Materials Project"}, "ground_state": {"method": "r²SCAN+rVV10", "program": "our DFT code", "energy_above_hull_meV_per_atom": 13, "magnetic_order": "none"}, "notes_on_the_results": {"notes": ["Aligned by the mean electrostatic potential, HSE06's valence-band top lies 0.14 eV below r²SCAN+rVV10's, and its conduction-band bottom 0.17 eV above r²SCAN+rVV10's, whose gap is 0.16 eV with the supercell's settings. Unless it is said below, a deep level stays put while those edges move, so its depth changes by that edge's shift.", "The level (+1/0) is shallow: no deeper state of its electron was found by a search that began in PBEsol, and a hydrogen-like model with a calculated band mass of 0.059 free-electron masses binds it by under 0.01 eV.", "At a charge of +1, it has 3 S at 2.67 Å and 1 As at 2.77 Å, where Cd had 1 As at 2.59 Å and 3 S at 2.62 Å.", "These energies put the crystal 13 meV per atom above its competing phases of other formulas, which is within the functional's error, so it is taken as level with them, which narrows the chemical potentials' range or fixes them.", "The 4f electrons of Gd are held in the core, so any band edge, level or trapping that they would bring is left out. But the competing phases have those electrons in the valence. So VASP repeated the finished supercell that way at a charge of +1, with the atoms held and seven more unpaired electrons, and likewise the ferromagnetic metal. That moved the formation energy by +0.19 eV at +1, which the energies here include. The change at +1 is taken to hold at charges of 0 and −1 too, where Gd's own state is much the same. At a charge of −1 the extra electrons spread widely from each of the search's usual starting structures that settled in PBEsol, whose conduction band lies too low. So four distorted starting structures were relaxed again at a k-point where that band lies 0.28 eV higher. The lowest structure that kept those electrons localised was relaxed in r²SCAN+rVV10 at the usual k-point, and kept them there too.", "With the Fermi level at the valence-band top, the formation energy is 3.54 eV at a charge of −1. By these runs that charge is never stable, and in a larger cell the defect may not keep it.", "With so narrow a gap in r²SCAN the bands are far from parabolic, so the band mass is rough, and so is a shallow level's depth. Only the nearest neighbours are listed, so longer bonds may be left out.", "The remaining notes are on the crystal's structure and ground state.", "In r²SCAN+rVV10, a gap as narrow as this crystal's is often half the real one, or less."]}, "run_times": {"this_property": ["Our DFT code, r²SCAN single point, 2 runs (10 atoms): 8 s (49 k-points) and 16 s (169 k-points) on 4 vCPUs (AMD EPYC).", "Our DFT code, r²SCAN single point with band energies, 4 runs (10 atoms, 100 k-points): from 12 s (bands at 8 k-points) to 32 s (bands at 55 k-points) on 4 vCPUs, summing to 70 s.", "Our DFT code, HSE06 single point (10 atoms, 64 k-points): 59 s on 16 vCPUs (AMD EPYC).", "Our DFT code, HSE06 single point with band energies (10 atoms, 64 k-points, bands at 3 k-points): 1.8 min on 16 vCPUs (AMD EPYC).", "Our DFT code, r²SCAN DFPT permittivity and Born charges with their ground state (10 atoms, 25 k-points): 3.0 min on 4 vCPUs (AMD EPYC 9R45).", "Our DFT code, r²SCAN DFPT Γ-point phonons with their ground state (10 atoms, 25 k-points): 42 min on 4 vCPUs (Intel Xeon 6975P-C).", "pydefect, finite-size charge corrections, 12 runs: 2 to 3 s each on 4 vCPUs, summing to 26 s.", "Its runs, timed or not, include those on the perfect crystal, and any on an element, but not those behind its hull of competing phases."]}}